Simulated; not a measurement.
{"material": "amorphous SiO₂/largely crystalline HfO₂ with an oxide layer of 75% Be and 25% In", "family": "dipole layers between amorphous silica and largely crystalline hafnia", "design": {"dopant": "In", "codopant": "Be", "share": 75}, "added_cations_1e14_per_cm2": {"Be": 5.44, "In": 1.81}, "method": "Learned potentials made this structure. NEP89 quenched the two films, and PET-MAD relaxed them, and then, with every mass set to 25 u, melted the middle of the stack at 5000 K, held it at 3200 K for 4.5 ps, cooled it to 1400 K in 9 ps and then to 100 K, and relaxed it. r²SCAN at 500 eV (PAW, Γ point, dipole correction) then relaxed it for up to 12 steps, towards 0.12 eV/Å. Atoms tagged 0 stayed where the potentials put them, and those tagged 2 moved as one body. The undoped stacks' and crystalline oxides' values were calculated beforehand in the DFT code, with the same PAW files. A threshold shift is the vacuum step of a blank, which is the same stack with a layer of HfO₂, less this stack's.", "check_against_measurements": "This method missed its check: for six elements, differences between mean shifts were 0.32 V off, where 0.25 was allowed and predicting no change gives 0.44. That supports a large change's direction, and not its size. The other quantities are unchecked. No measured shift was compared for Be. No measured shift was compared for In.", "limits": "There is no silicon channel, gate metal or fixed charge, and the layer was put at the interface by hand. The potentials have no explicit long-range electrostatics. PET-MAD's energies favour large dipoles more than r²SCAN's do, so it probably exaggerates differences between layers. The slab's free faces can set its gap. The melt's height is fixed by an assumed volume for each oxide, which the added thickness mostly repeats.", "note": "This is one small glass. Its step scatters from glass to glass by 0.6 to 1.2 V, depending on the layer, so only the mean of many is a prediction. A state's shares are as the DFT code divides it among the atoms, and another division would give other shares.", "zero_of_the_shifts": "The blank only adds HfO₂ to HfO₂, which should shift nothing, yet its vacuum step lies 0.26 ± 0.05 V from that of the stack with no layer, for an unknown cause. So the zero of these shifts is unsure by about that much, and those from the blank were mostly more negative than the measured ones.", "threshold_shift_of_all_cells_V": {"mean": 0.143, "standard_error": 0.076, "cells": 128, "mean_from_the_stack_with_no_layer": 0.407}, "r2SCAN": {"vacuum_step_hafnia_less_silica_eV": -1.897, "slab_gap_eV": 3.972, "highest_filled_state_shares": {"Si": 0.01, "O": 0.95, "Hf": 0.01, "Be": 0.01, "In": 0.01}, "lowest_empty_state_shares": {"Si": 0.01, "O": 0.5, "Hf": 0.28, "Be": 0.01, "In": 0.19}, "threshold_shift_V": -0.036, "largest_force_left_eV_per_angstrom": 0.107, "dopants": {"Be": {"effective_coordination_number": 3.01, "oxygen_bond_angstrom": 1.552, "share_of_its_oxygens_on_Si": 0.6, "share_of_its_oxygens_on_Hf": 0.4}, "In": {"effective_coordination_number": 4.7, "oxygen_bond_angstrom": 2.113, "share_of_its_oxygens_on_Si": 0.3, "share_of_its_oxygens_on_Hf": 0.7}}, "Si_O_Si_bridges": 42, "oxygens_on_one_Si": 12, "O_O_bonds": 0}, "structure_from_the_learned_potentials": {"cell_angstrom": [10.5, 10.5, 28.0], "elements": "Si O O O O Si Si O O O Si O Si O O Si Si O Si Si O O O O O O O Si O O Si O O O O O O O Si O Si Si O O Si O Si O O O O Si O O O O Si O O O Si O O Si O O Si O O Si Si Si O Hf Hf O O O O O O O O Hf O Hf O O O O O Hf O Hf O Hf O O O O O Hf Hf O O Hf Hf O O O O O Hf Hf O O O O Hf Hf O O O O Hf Hf O O O O Hf Hf O O Hf Hf O Hf Hf O O O Hf O Be O Be Be O O O O Be Be In O O O In Be O", "tags": "00000101101101110010101010110010110000110110010101101101111000011010010022122212111111222121212112212111221211122211112212211211122222211221221111111111111111111", "positions_angstrom": [[2.89, 8.423, 5.836], [7.888, 6.806, 6.184], [8.286, 2.009, 7.162], [9.665, 8.575, 5.688], [4.387, 8.602, 5.26], [8.598, 1.04, 13.423], [6.776, 9.222, 8.717], [4.189, 3.022, 10.141], [4.776, 0.462, 14.419], [8.072, 8.752, 7.853], [8.528, 8.458, 13.563], [9.978, 3.646, 9.631], [1.938, 3.24, 6.903], [7.263, 0.003, 9.568], [6.153, 4.274, 13.096], [9.134, 5.001, 9.874], [1.843, 8.073, 8.377], [3.144, 2.26, 6.423], [7.152, 5.136, 12.138], [1.388, 6.0, 6.377], [8.87, 10.002, 13.898], [4.971, 0.527, 5.67], [7.214, 8.441, 12.547], [1.742, 9.541, 5.478], [7.782, 4.634, 10.703], [8.966, 5.626, 8.372], [10.01, 5.974, 10.845], [4.865, 4.723, 14.06], [0.643, 9.047, 7.835], [0.4, 2.81, 6.598], [0.719, 2.682, 9.376], [2.182, 4.626, 6.14], [4.507, 8.309, 11.708], [8.45, 0.965, 11.788], [7.006, 9.18, 5.425], [5.868, 2.868, 6.115], [1.496, 6.551, 7.909], [10.315, 5.756, 6.08], [2.926, 8.194, 11.506], [6.358, 8.176, 9.893], [8.16, 8.385, 6.259], [7.048, 0.781, 10.987], [8.394, 7.683, 14.975], [10.125, 0.452, 6.208], [8.85, 5.644, 6.748], [2.937, 0.661, 9.749], [0.329, 9.528, 6.298], [2.307, 8.485, 9.887], [4.987, 1.571, 8.174], [6.539, 2.218, 10.495], [0.716, 5.415, 13.198], [9.874, 1.693, 7.18], [9.86, 1.933, 13.935], [9.797, 7.757, 12.783], [2.157, 7.042, 5.4], [6.148, 6.32, 11.687], [6.096, 7.906, 11.484], [1.539, 2.457, 10.772], [1.721, 3.788, 15.037], [5.635, 9.435, 7.59], [4.702, 1.822, 6.581], [6.578, 3.609, 8.476], [3.113, 8.473, 7.453], [9.937, 6.167, 12.475], [7.29, 1.712, 14.019], [1.97, 3.516, 8.487], [3.117, 1.945, 10.711], [10.328, 1.296, 8.664], [8.047, 4.34, 6.284], [5.558, 2.63, 9.307], [7.188, 3.207, 7.006], [5.518, 9.542, 5.977], [3.444, 2.066, 20.912], [10.444, 0.596, 22.305], [3.389, 9.396, 18.526], [6.94, 2.066, 20.917], [5.189, 4.554, 22.682], [5.195, 6.995, 22.733], [5.25, 8.921, 19.136], [5.196, 9.803, 22.678], [8.509, 5.514, 12.976], [4.341, 0.527, 17.54], [10.296, 0.873, 16.835], [0.086, 10.101, 18.508], [1.982, 0.56, 18.698], [0.071, 4.543, 18.497], [10.441, 4.594, 20.725], [10.438, 7.317, 20.92], [10.449, 9.845, 20.721], [8.824, 0.683, 18.983], [1.697, 9.8, 22.676], [3.266, 2.182, 18.339], [3.441, 4.595, 20.726], [3.498, 5.298, 18.757], [10.442, 2.069, 20.919], [6.792, 4.448, 18.524], [1.58, 8.588, 19.091], [3.442, 7.315, 20.922], [8.69, 4.554, 22.681], [8.634, 8.616, 18.928], [6.946, 7.313, 20.914], [0.636, 2.131, 15.387], [8.638, 7.533, 16.925], [3.44, 4.051, 17.248], [1.696, 1.742, 22.728], [3.445, 0.596, 22.303], [3.269, 0.219, 15.659], [8.688, 6.998, 22.74], [10.056, 6.176, 17.489], [7.47, 5.904, 17.353], [7.01, 3.185, 16.991], [3.448, 9.84, 20.722], [6.942, 5.847, 22.309], [8.69, 3.184, 21.207], [2.58, 1.956, 16.388], [5.01, 3.21, 19.103], [2.222, 6.878, 11.861], [10.194, 3.364, 16.878], [6.941, 0.598, 22.308], [8.692, 8.434, 21.205], [7.177, 0.673, 16.997], [1.69, 4.55, 22.681], [8.696, 9.806, 22.673], [5.395, 5.873, 18.77], [8.677, 1.998, 17.517], [1.692, 8.431, 21.205], [6.761, 8.484, 17.038], [10.398, 8.706, 17.032], [1.848, 0.616, 14.286], [5.19, 1.747, 22.735], [5.191, 3.186, 21.207], [5.195, 8.432, 21.206], [1.686, 6.992, 22.734], [6.943, 9.843, 20.724], [10.437, 5.846, 22.31], [7.034, 9.822, 18.524], [1.723, 3.31, 19.106], [1.693, 3.184, 21.205], [3.439, 5.845, 22.312], [8.697, 3.56, 19.035], [8.69, 1.746, 22.734], [6.943, 4.591, 20.726], [1.421, 7.311, 17.181], [2.616, 9.134, 16.585], [2.282, 5.657, 12.71], [1.602, 5.894, 18.736], [2.369, 0.439, 12.864], [3.11, 3.49, 15.78], [3.536, 7.191, 17.752], [4.537, 3.349, 14.98], [1.551, 6.394, 15.535], [3.474, 1.418, 12.25], [2.264, 10.026, 10.346], [4.892, 0.752, 12.861], [5.486, 6.867, 16.815], [5.255, 5.936, 15.051], [5.864, 0.181, 11.881], [2.256, 9.665, 11.91], [6.067, 1.919, 15.564], [1.243, 5.205, 14.695], [3.518, 5.018, 13.24]]}, "structure_after_r2SCAN": {"cell_angstrom": [10.5, 10.5, 28.0], "elements": "Si O O O O Si Si O O O Si O Si O O Si Si O Si Si O O O O O O O Si O O Si O O O O O O O Si O Si Si O O Si O Si O O O O Si O O O O Si O O O Si O O Si O O Si O O Si Si Si O Hf Hf O O O O O O O O Hf O Hf O O O O O Hf O Hf O Hf O O O O O Hf Hf O O Hf Hf O O O O O Hf Hf O O O O Hf Hf O O O O Hf Hf O O O O Hf Hf O O Hf Hf O Hf Hf O O O Hf O Be O Be Be O O O O Be Be In O O O In Be O", "tags": "00000101101101110010101010110010110000110110010101101101111000011010010022122212111111222121212112212111221211122211112212211211122222211221221111111111111111111", "positions_angstrom": [[2.89, 8.423, 5.836], [7.888, 6.806, 6.184], [8.286, 2.009, 7.162], [9.665, 8.575, 5.688], [4.387, 8.602, 5.26], [8.524, 0.895, 13.328], [6.776, 9.222, 8.717], [4.159, 3.037, 10.107], [4.62, 0.231, 14.265], [8.072, 8.752, 7.853], [8.451, 8.348, 13.511], [9.968, 3.631, 9.597], [1.938, 3.24, 6.903], [7.231, 0.03, 9.502], [6.057, 4.143, 12.976], [9.096, 4.96, 9.842], [1.843, 8.073, 8.377], [3.144, 2.26, 6.423], [7.086, 5.024, 12.073], [1.388, 6.0, 6.377], [8.826, 9.881, 13.851], [4.971, 0.527, 5.67], [7.177, 8.378, 12.47], [1.742, 9.541, 5.478], [7.752, 4.546, 10.652], [8.966, 5.626, 8.372], [9.925, 5.968, 10.803], [4.71, 4.526, 13.88], [0.643, 9.047, 7.835], [0.4, 2.81, 6.598], [0.71, 2.671, 9.355], [2.182, 4.626, 6.14], [4.474, 8.199, 11.689], [8.388, 0.821, 11.708], [7.006, 9.18, 5.425], [5.868, 2.868, 6.115], [1.496, 6.551, 7.909], [10.315, 5.756, 6.08], [2.896, 8.121, 11.487], [6.336, 8.16, 9.862], [8.16, 8.385, 6.259], [6.976, 0.738, 10.933], [8.182, 7.526, 14.864], [10.125, 0.452, 6.208], [8.85, 5.644, 6.748], [2.903, 0.671, 9.696], [0.329, 9.528, 6.298], [2.337, 8.448, 9.874], [4.987, 1.571, 8.174], [6.48, 2.2, 10.513], [0.629, 5.23, 13.045], [9.874, 1.693, 7.18], [9.774, 1.831, 13.756], [9.752, 7.631, 12.809], [2.157, 7.042, 5.4], [6.126, 6.239, 11.613], [6.061, 7.827, 11.429], [1.514, 2.46, 10.759], [1.586, 3.538, 14.864], [5.635, 9.435, 7.59], [4.702, 1.822, 6.581], [6.578, 3.609, 8.476], [3.113, 8.473, 7.453], [9.85, 6.058, 12.429], [7.213, 1.551, 13.931], [1.97, 3.516, 8.487], [3.085, 1.955, 10.665], [10.328, 1.296, 8.664], [8.047, 4.34, 6.284], [5.542, 2.637, 9.298], [7.188, 3.207, 7.006], [5.518, 9.542, 5.977], [3.16, 1.743, 20.704], [10.16, 0.273, 22.097], [3.124, 9.082, 18.34], [6.656, 1.742, 20.708], [4.905, 4.23, 22.473], [4.911, 6.671, 22.524], [4.98, 8.594, 18.944], [4.912, 9.48, 22.47], [8.434, 5.39, 12.931], [4.11, 0.205, 17.402], [10.087, 0.616, 16.657], [-0.162, 9.833, 18.312], [1.728, 0.273, 18.504], [-0.195, 4.268, 18.293], [10.157, 4.271, 20.516], [10.154, 6.994, 20.711], [10.165, 9.522, 20.512], [8.558, 0.391, 18.77], [1.412, 9.477, 22.468], [3.028, 1.887, 18.168], [3.157, 4.271, 20.518], [3.201, 5.027, 18.574], [10.158, 1.745, 20.71], [6.525, 4.148, 18.333], [1.3, 8.3, 18.892], [3.158, 6.992, 20.714], [8.406, 4.23, 22.472], [8.329, 8.315, 18.736], [6.662, 6.99, 20.705], [0.488, 1.902, 15.248], [8.378, 7.262, 16.796], [3.225, 3.787, 17.072], [1.412, 1.418, 22.52], [3.161, 0.272, 22.095], [3.104, -0.068, 15.499], [8.404, 6.675, 22.531], [9.815, 5.883, 17.233], [7.207, 5.644, 17.231], [6.789, 2.936, 16.786], [3.164, 9.517, 20.513], [6.658, 5.524, 22.1], [8.406, 2.86, 20.999], [2.434, 1.685, 16.218], [4.776, 2.862, 18.907], [2.145, 6.839, 11.869], [9.979, 3.097, 16.692], [6.657, 0.275, 22.099], [8.408, 8.11, 20.996], [6.907, 0.418, 16.816], [1.406, 4.227, 22.472], [8.412, 9.483, 22.464], [5.107, 5.561, 18.603], [8.441, 1.706, 17.308], [1.407, 8.108, 20.996], [6.482, 8.232, 16.842], [10.128, 8.441, 16.861], [1.705, 0.436, 14.153], [4.906, 1.423, 22.526], [4.907, 2.862, 20.998], [4.911, 8.108, 20.997], [1.402, 6.669, 22.526], [6.659, 9.52, 20.515], [10.153, 5.523, 22.102], [6.735, 9.549, 18.323], [1.462, 3.025, 18.894], [1.409, 2.86, 20.996], [3.155, 5.522, 22.104], [8.435, 3.257, 18.828], [8.406, 1.423, 22.526], [6.659, 4.268, 20.517], [1.152, 7.044, 16.978], [2.354, 8.868, 16.383], [2.176, 5.518, 12.562], [1.312, 5.627, 18.55], [2.306, 0.404, 12.768], [2.96, 3.238, 15.6], [3.258, 6.929, 17.597], [4.376, 3.145, 14.791], [1.446, 6.136, 15.352], [3.424, 1.389, 12.193], [2.338, 9.991, 10.314], [4.775, 0.616, 12.73], [5.225, 6.602, 16.686], [5.021, 5.758, 14.875], [5.773, 0.088, 11.76], [2.284, 9.62, 11.863], [5.863, 1.69, 15.374], [1.133, 4.948, 14.522], [3.39, 4.775, 13.005]]}, "run_times": ["melt and quench of 2 cells with the learned potential PET-MAD, 64 runs (161 atoms): 4,097 to 6,039 s each on 4 vCPUs (AMD EPYC).", "r²SCAN relaxation, 128 runs (161 atoms): 120 to 942 s each on 16 vCPUs (AMD EPYC, Intel Xeon).", "HSE06 single point, 4 runs (161 atoms): 430 to 622 s each on 16 vCPUs (AMD EPYC)."]}